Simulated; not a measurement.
{"formula": "Zn4TeSe3", "space_group": "P-43m", "property": "barrier to an ion's migration", "of": {"ion": "Zn", "charge": 2, "mechanism": "vacancy", "path": "the easiest"}, "method": {"name": "r²SCAN+rVV10 in a supercell, on paths from nudged elastic bands in the learned potential PET-MAD", "program": "The DFT code, with UPET 0.3.1 and ASE 3.30 for the paths", "known_error": "For doubly charged ions in crystals without moments we have compared only four barriers with measurements, which plain r²SCAN missed by 0.1 to 0.3 eV, three of them too low."}, "notes": ["The barrier is the least energy, above the lowest form of one isolated vacancy, at which the hops that were found join into an endless path. The energy to make the vacancy, its binding to other defects, and zero-point motion are left out.", "The supercell has 64 atoms and repeats every 11.5 Å, with the crystal's lattice held. The vacancy is made by removing Zn²⁺, against a uniform background charge, so no polaron goes with it.", "The potential's own values, the neighbours at the saddle and the size corrections come from structures that the learned potential PET-MAD relaxed and DFT didn't. The potential was trained on r²SCAN, and has no notion of charge.", "Each energy has its own size correction, for the strain between the defect and its periodic copies, which the potential finds in a cell of 256 atoms. By a sum over point charges, the charge's interaction with its copies makes the barrier too high by about 0.5 eV divided by the static permittivity, which wasn't calculated.", "Fixed settings of the search for hops, unless a run says otherwise: BFGS relaxes the defect's forms to 0.015 eV/Å or for 150 steps, whichever comes first. A band starts with 5 to 9 images between its ends, and has springs of 1 eV/Å² and the improved tangent. FIRE moves it to 0.3 eV/Å or for 25 steps, and then, with its top image climbing and looser limits for the others, to 0.04 eV/Å or for 80 steps. A band that passes a resting place is split there. A top image that hasn't settled is then moved on its own, by BFGS. A hop is given up if its ends relax to other places, if over 0.12 eV/Å is left on its top image, or if an atom jumps over 2.2 Å between images. In a larger cell BFGS relaxes each form and saddle to 0.01 eV/Å or for 110 steps, with a saddle kept from moving along its band. Any band still running 120 minutes into the search is stopped, and so is any relaxation at 180 minutes.", "Fixed settings of DFT's correction of a hop: it takes up to 10 quasi-Newton steps, which start from the potential's force constants and move no atom over 0.2 Å. They end once the next is predicted to change the energy by under 0.02 eV, or 0.06 after the last that is allowed, and that change is added. A saddle whose first forces reach 0.15 eV/Å (rms) is also tested by a step off it, if any step is left.", "The values leave out spin–orbit coupling.", "The remaining notes are on the crystal's structure and ground state.", "The gap in r²SCAN+rVV10 is typically 20 to 30% too narrow, by our tests.", "With spin–orbit coupling a gap in r²SCAN+rVV10 is usually too narrow, so it needn't be nearer the real one than the gap without."], "caution": "Some of these results are doubtful; see the notes after them.", "values": {"barrier_eV": 1.05, "path_crosses_the_crystal": "in all three directions", "hops_calculated_in_DFT": [{"between": "two Zn sites", "length_Å": 4.07, "direction": "along ⟨110⟩", "saddle_above_the_lowest_form_eV": 1.05}], "neighbours_of_the_moving_ion": {"at_the_limiting_saddle": "1 Se at 2.33 Å and 2 Te at 2.77 Å", "nearest_other_atom_there": "Se at 2.86 Å", "nearest_Se_there_had_they_not_moved": "2.05 Å", "nearest_Se_when_it_is_on_its_lattice_site": "3 at 2.46 Å"}, "size_correction_in_the_barrier_eV": -0.07, "by_the_learned_potential_alone": {"barrier_eV": 1.17, "energies_along_the_limiting_hop_without_size_correction_eV": [0.0, 0.21, 0.64, 1.03, 1.24, 1.05, 0.67, 0.24, 0.01], "limiting_hop_bows_by_Å": 0.7}}, "structure": {"cell": {"a": 5.754}, "sites": [["Zn", "4e", 0.2591, 0.2591, 0.2591], ["Te", "1a", 0, 0, 0], ["Se", "3c", 0, 0.5, 0.5]], "relaxed_in": "r²SCAN+rVV10", "starting_structure": "an ordered model of a disordered alloy, made by putting other elements into a structure from the Materials Project or the Crystallography Open Database and relaxing it with the learned potential PET-OMat"}, "ground_state": {"method": "r²SCAN+rVV10", "program": "dft", "energy_above_hull_meV_per_atom": 20, "magnetic_order": "none"}, "notes_on_the_results": {"notes": ["For the vacancy and the saddle, DFT's energy is that of a structure which the potential relaxed and DFT didn't, since DFT's forces on it were already small.", "On the potential's vacancy and saddle, r²SCAN+rVV10 found forces of 0.05 eV/Å (rms), so small that the energy to be gained by relaxing was only estimated.", "In the supercell the potential has 1.24 eV for the saddle that limits its own easiest path, and on the same structures, with no atom moved, a second potential, PET-OMat, has 1.07 eV.", "The search follows a limited number of forms and hops, and can miss a lower path. Of 4 candidate hops, 3 were followed to a saddle."]}, "run_times": {"this_property": ["The learned potential PET-MAD, relaxations and nudged elastic bands for a vacancy's hops (63 atoms, at least 3 paths, minima and saddles relaxed again with 255 atoms): 1.9 min on 16 vCPUs (Intel Xeon).", "The learned potential PET-MAD, finite-difference Hessian to precondition DFT's steps, 2 runs (63 atoms): 46 to 47 s each on 4 vCPUs (AMD EPYC).", "r²SCAN+rVV10 single point, 2 runs (63 atoms, 1 k-point, charged cell): 31 to 36 s each on 4 vCPUs (AMD EPYC).", "Together these used 41 vCPU-minutes."]}}